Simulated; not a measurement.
{"material": "amorphous In₆₈Si₂₆Al₆ oxide", "nominal_atomic_percent": {"Al": 2.28, "In": 25.86, "O": 61.98, "Si": 9.89}, "how_its_cells_were_made": "The learned potential PET-MAD-S 1.6 cooled 6 melts of about 100 atoms (starting temperature 3700 to 3900 K) at 82 to 87 K/ps, with its pressure corrected to DFT's, to 45% of their starting temperature, and then to 300 K in a few ps. VASP, in r²SCAN+rVV10 without spin, then relaxed each glass's atoms and volume at 0 K. Springs kept the hot anions from pairing. So fast a quench leaves more disorder than a real glass has, and the composition may really crystallise or unmix.", "cell": "Number 4 of 6. One cell's values scatter about the glass's.", "atoms_in_the_cell": {"Al": 2, "In": 26, "O": 62, "Si": 10}, "structure": {"method": "A learned potential's quench, last relaxed in r²SCAN+rVV10 by our DFT code.", "cubic_cell_side_angstrom": 10.915, "positions_angstrom": {"Al": [[5.81, 2.1, 8.4], [10.0, 1.44, 1.37]], "In": [[2.06, 8.39, 3.03], [0.85, 10.87, 6.14], [0.54, 4.7, 8.71], [4.82, 7.64, 10.65], [4.0, 0.2, 10.09], [1.4, 3.24, 1.2], [5.24, 7.75, 5.3], [7.91, 5.89, 3.81], [5.97, 4.38, 0.43], [3.3, 5.53, 3.24], [9.26, 4.88, 0.71], [0.94, 1.37, 8.95], [1.01, 9.98, 0.34], [2.23, 2.58, 4.39], [9.48, 8.18, 0.7], [0.36, 7.29, 5.99], [2.88, 8.59, 8.11], [6.52, 2.65, 5.69], [8.69, 2.85, 8.6], [6.16, 9.65, 8.08], [7.57, 0.57, 3.37], [4.07, 0.47, 2.69], [3.51, 5.25, 6.84], [9.8, 3.08, 5.54], [8.32, 8.9, 5.77], [6.95, 1.18, 0.07]], "O": [[10.65, 0.76, 2.84], [5.15, 8.09, 1.64], [6.74, 6.24, 5.66], [4.23, 2.24, 9.23], [10.23, 3.17, 1.47], [0.5, 1.87, 5.2], [4.06, 10.09, 6.97], [6.81, 7.75, 3.69], [2.72, 4.22, 8.39], [0.73, 9.69, 4.41], [5.97, 10.15, 3.09], [10.55, 0.15, 7.88], [10.71, 2.92, 7.73], [3.25, 0.68, 4.84], [8.78, 6.68, 10.41], [8.27, 1.84, 4.81], [1.35, 4.51, 2.94], [7.62, 6.24, 8.08], [4.14, 7.18, 7.04], [8.39, 9.72, 7.75], [1.23, 8.9, 6.94], [2.69, 2.14, 2.43], [8.38, 0.79, 1.48], [9.66, 4.25, 9.72], [8.7, 0.9, 9.57], [9.92, 4.81, 4.23], [9.35, 7.25, 5.33], [7.29, 1.91, 7.43], [6.8, 4.07, 4.13], [10.22, 6.22, 2.05], [6.12, 6.06, 10.18], [5.02, 0.65, 0.85], [0.26, 1.0, 0.15], [4.81, 4.39, 2.45], [2.52, 6.75, 1.61], [3.6, 7.41, 4.12], [7.55, 5.37, 1.75], [1.11, 5.23, 10.78], [9.92, 9.57, 10.05], [8.31, 4.24, 6.62], [4.88, 1.72, 6.75], [3.94, 4.36, 10.84], [1.22, 5.87, 7.15], [2.11, 10.52, 9.55], [0.96, 6.77, 4.04], [6.66, 2.81, 1.63], [2.91, 7.07, 9.89], [5.52, 1.92, 3.75], [4.44, 9.18, 9.37], [5.95, 0.45, 9.19], [0.71, 7.88, 0.07], [6.88, 8.36, 9.58], [7.76, 8.93, 1.51], [9.03, 10.05, 4.14], [5.72, 4.35, 7.18], [2.62, 9.98, 1.86], [6.76, 3.01, 9.8], [10.75, 9.16, 2.12], [6.37, 9.28, 6.06], [1.96, 2.72, 10.2], [3.25, 4.3, 5.01], [2.29, 1.11, 7.19]], "Si": [[6.45, 8.7, 2.39], [7.42, 6.86, 9.56], [5.92, 3.33, 2.98], [9.34, 10.48, 8.85], [3.32, 3.48, 9.68], [3.69, 0.65, 6.45], [0.11, 5.57, 3.29], [10.47, 10.18, 3.37], [1.81, 6.69, 0.13], [7.07, 5.27, 6.91]]}}, "density": {"method": "The volume that VASP's r²SCAN+rVV10 gave after the learned potential's quench.", "known_error": "It was 4% from the measured density (root mean square) in 45 oxide glasses and dense films.", "g_per_cm3": 5.51}, "thermal_conductivity": {"method": "Calculated by the harmonic theory of Allen and Feldman, in r²SCAN+rVV10 without spin, by our plane-wave PAW DFT code. That relaxed the cell's atoms again at its volume, to 0.003 eV/Å, and found its force constants by perturbation theory, at 500 eV and Γ. They were interpolated to 4×4×4 wavevectors, with the long-ranged forces of the Born charges. A mode's diffusivity sums its couplings to the others by the heat flux, and we gave that sum's delta function a Gaussian's standard deviation of 1.1 meV, which is four spacings of the lower half of the modes. The modes have Bose–Einstein statistics, and the structure is frozen at every temperature. Anharmonicity, the long free paths of sound waves, any electrons' heat and a film's interfaces are left out.", "known_error": "It usually reads low, and it failed its check on films. For about 55 bulk oxide glasses at room temperature, it gave a median 0.8 of the measured value, and 0.65 to 1.1 for eight in ten. About a quarter of those were measured as diffusivities, which we multiplied by our own heat capacities. For 19 oxide and nitride films the median was 0.8 too, but that range was 0.5 to 1.6, and it predicted the changes between one laboratory's films no better than assuming none. In–Zn and In–Ga–Zn oxides read 0.45 to 0.75, and no oxide of Hf or Zr could be checked. Other temperatures are nearly unchecked, and the cold values can be much lower still, as Si₃N₄'s was at 100 K.", "cautions": ["Some of these results are doubtful; see the notes after them."], "at_300_k_w_per_m_k": 0.688, "along_x_y_and_z_at_300_k_w_per_m_k": [0.672, 0.687, 0.706], "by_temperature_w_per_m_k": {"100 K": 0.419, "150 K": 0.532, "200 K": 0.605, "250 K": 0.654, "300 K": 0.688, "400 K": 0.732, "500 K": 0.757, "600 K": 0.772}, "notes_on_the_results": {"cautions": ["In this cell, some interpolated modes away from Γ are imaginary, and are left out."]}}, "dielectric_response": {"method": "Perturbation theory in r²SCAN+rVV10 by our DFT code, on a shifted 2×2×2 mesh, with the ions' part from the harmonic modes at Γ. One soft mode can dominate that part in a cell.", "known_error": "These weren't themselves checked against measurements. In 356 oxide cells both constants were a median 2% above those of a method in VASP, whose static constant erred by about 25% against measured oxides. That one was 1.6 to 1.8 times too high for five of nine films with much La or Zr, and only 0.4 to 0.6 of the four highest measured constants, those of Nb₂O₅, SrTa₂O₆, LaLuO₃ and a bismuth borate.", "electronic_dielectric_constant": 3.68, "static_dielectric_constant": 15.1, "mean_born_charges_e": {"Al": 2.8, "In": 3.25, "O": -1.98, "Si": 3.23}}, "run_times": ["r²SCAN+rVV10 relaxation, perturbation theory with a field and Allen–Feldman sums in our DFT code (100 atoms): 570 s on 16 vCPUs (AMD EPYC)."]}